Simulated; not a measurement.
{"formula": "Na4Be3O5", "space_group": "C2/c", "property": "effective masses", "method": {"name": "r²SCAN without spin–orbit coupling or phonons, as the bare bands' conductivity masses, averaged over each edge's carriers at 300 K", "program": "The DFT code and BoltzTraP2 26.3.1", "known_error": "We have no test on bands as narrow as its holes', whose masses depend strongly on the functional, and whose real carriers often hop as small polarons, while in our tests the electrons' masses of 12 semiconductors were 8% off HSE06's."}, "notes": ["A carrier's mass is the harmonic mean over directions.", "The distance to the next band is the least at one k-point, among the states within 0.1 eV of the edge.", "Coordinates of k are in the reciprocal axes of the conventional cell.", "The remaining notes are on the crystal's structure and ground state.", "The gap in r²SCAN is typically 20 to 30% too narrow, by our tests."], "values": {"electron_mass_mₑ": 0.51, "electron_masses_by_direction_mₑ": {"at 12° from the normal to the ab plane": 0.45, "at 12° from a": 0.49, "along b": 0.59}, "electron_density_of_states_mass_mₑ": 0.5, "effective_density_of_conduction_states_at_300_K_per_cm3": 8.9e+18, "conduction_bottom_at": "Γ", "distance_to_the_next_conduction_band_eV": 2.39, "hole_mass_mₑ": 5.9, "hole_masses_by_direction_mₑ": {"at 3° from [101]": 3.5, "at 6° from [10−1]": 9.0, "along b": 9.2}, "hole_density_of_states_mass_mₑ": 7.8, "effective_density_of_valence_states_at_300_K_per_cm3": 5.5e+20, "valence_top_at": "near k = (0.65, 0, −0.67)", "distance_to_the_next_valence_band_eV": 0.05}, "structure": {"cell": {"a": 9.023, "b": 7.056, "c": 9.478, "beta": 117.48}, "sites": [["Na", "8f", 0.1712, 0.1229, 0.0963], ["Na", "8f", 0.1767, 0.4216, 0.5745], ["Be", "4e", 0, 0.2337, 0.25], ["Be", "4e", 0, 0.5186, 0.25], ["Be", "4e", 0, 0.8085, 0.25], ["O", "4e", 0, 0.0219, 0.25], ["O", "8f", 0.0525, 0.3273, 0.894], ["O", "8f", 0.1516, 0.3618, 0.2862]], "relaxed_in": "r²SCAN", "starting_structure": "a calculated one from the Open Quantum Materials Database"}, "ground_state": {"method": "r²SCAN", "program": "dft", "energy_above_hull_meV_per_atom": 18, "magnetic_order": "none"}, "run_times": {"this_property": ["r²SCAN single point with band energies, 5 runs (24 atoms, 45 k-points): from 11 s (bands at 199 k-points) to 20 s (bands at 291 k-points) on 16 vCPUs (Intel Xeon), summing to 81 s.", "r²SCAN single point with band energies, 2 runs (24 atoms, 45 k-points): 16 s (bands at 1 k-point) and 18 s (bands at 5 k-points) on 4 vCPUs (Intel Xeon).", "BoltzTraP2, band interpolation and Boltzmann transport (24 atoms, 7 bands, 512 irreducible k-points): 31 s on 4 vCPUs (AMD EPYC).", "Together these used 26 vCPU-minutes."]}}